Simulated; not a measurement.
{"subject": "Diffusion of V along the Σ5 (310)[001] symmetric tilt boundary of Ir (fcc)", "series": ["Solutes and the host's own atoms diffusing along the Σ5 (310)[001] symmetric tilt boundary of Ir (fcc), in which the moving element changes", "Diffusion of V along grain boundaries of Ir (fcc), in which the boundary changes", "Diffusion of V along the Σ5 (310)[001] symmetric tilt boundary of metals, in which the host changes"], "method": "Plane-wave PAW r²SCAN, at a cutoff of 570 eV, with no spin–orbit coupling, zero-point energy, tunnelling or entropy. The periodic cell has 176 sites and one defect, 9.8 Å from its images. Its size is fixed, as are the atoms at its second boundary, 13.8 Å away. The perfect crystal's cell has 108 sites, and meshes that are about as dense. A learned potential proposed the defect's forms and the hops between them, some of several atoms at once, within about 4.5 Å of the boundary. An optimiser of ours then relaxed on r²SCAN's forces the forms that might be lowest, and the forms and saddles of the lowest routes, aiming at 0.03 eV/Å, on 4 k-points and with a Gaussian smearing of 0.25 eV. It passed by those of the host's hops that the potential, corrected by the case's DFT results, put about 0.3 eV or more under their route's top. For some lesser hop it found only a path that stays under the route's top, and no saddle. Hops in which atoms pass from site to site in a ring round the cell were left out. Each relaxed hop was traced from end to end, in steps that move no atom by more than about 1 Å, so a short one may have no points but its ends and its top. No frequencies were calculated. Each energy is a single point on 23 k-points, with a search for lower electronic states, extrapolated from a smearing of 0.15 eV. There the program solves a few k-points and interpolates to the rest, and the search's trials take a coarser mesh. The other methods are such single points on r²SCAN's deciding structures, on 23 k-points, scaled to their own volume of Ir: PBEsol (360 eV, lengths × 0.9959) and RPBE (360 eV, lengths × 1.011). Lengths, charges and moments are r²SCAN's. A route is a chain of hops that carries V on without end, at least partly along the named direction, and its migration barrier is its highest point over that defect's lowest form. A guest and its vacancy or extra atom travel together, within about half the cell's width, so routes on which they part are left out. Each activation energy counts from the lowest state in its own cell, so where the boundary binds the mover it can have a higher one than the crystal and still carry more. An activation energy adds the cost of forming that defect from the lowest state of V in the same cell, with the host's atoms taken from or given to the perfect crystal.", "known_errors": "In random cases without a gap, a second search, twice as hard and on another potential, changed the easiest direction's value by 0.03 eV on average (2% of the mean value), and by over 0.1 eV in 4 of 32, and the other direction's by 0.02 eV on average (1% of the mean value), and by over 0.1 eV in 3 of 32. In tests, mostly of metals' grain boundaries, a new search in a cell of about twice the area changed the easiest direction's value by 0.15 eV on average (8% of the mean value), and by over 0.1 eV in 7 of 12, and the other direction's by 0.13 eV on average (6% of the mean value), and by over 0.1 eV in 3 of 11. One ordered boundary or interface at 0 K isn't a real one, which is more disordered and has many routes.", "lab_check": "This sort missed its lab check, of activation energies in metals. Differences between guests in one metal were off by 0.41 eV, or 148% of their measured size. Differences between metals' self-diffusion were off by 0.50 eV, or 54% of their measured size. Most guests' measurements are of the triple product, which includes segregation, and were compared with the route's top over the guest in the perfect crystal. The median of three of our higher-energy boundaries stood for a polycrystal. Each was taken in its easiest direction, though a real polycrystal needs the harder ones too.", "clean_boundary": {"method": "r²SCAN", "crystal": "fcc", "sigma": 5, "disorientation_deg": 36.87, "energy_J_m2": 1.66, "excess_volume_A": 0.41, "work_of_separation_J_m2": 5.01, "roomiest_hole_radius_A": 2.13, "roomiest_hole_radius_in_the_bulk_A": 1.92, "repeat_in_coincidence_cells": 1, "found_by": "A search of 1,660 trials on interatomic potentials, ranked by the learned PET-MAD, varied the grains' slide, the boundary's number of atoms and its repeat, at the crystal's composition. r²SCAN relaxed the lowest candidates, and this is the lowest of those that ended soundly, or the simplest that ties with it."}, "in_the_perfect_crystal": [{"defect": "V on a site", "searched": {"PET-MAD": {"starts": 5, "forms": 1}, "r²SCAN": {"forms": 1}}, "forms": [{"form": "A", "V": {"neighbours_A": {"Ir": [2.68, 2.68, 2.68, 2.69, 2.69, 2.69, 2.69, 2.69, 2.69, 2.69, 2.69, 2.69]}, "next_atom_beyond_those_A": 3.84, "Voronoi_volume_A3": 13.7, "from_the_nearest_Ir_site_A": 0.0, "Bader_charge_e": 1.4, "moment_muB": 0.0}, "over_the_lowest_form_eV": {"r²SCAN": 0.0}}], "lowest_form_over_the_lowest_state_of_V_here_eV": {"r²SCAN": 0.0, "PBEsol": 0.0, "RPBE": 0.0}}, {"defect": "V in place of Ir, with one Ir vacancy", "searched": {"PET-MAD": {"starts": 20, "forms": 4, "paths": 10}, "r²SCAN": {"forms": 3, "paths": 2}}, "forms": [{"form": "A", "V": {"neighbours_A": {"Ir": [2.66, 2.66, 2.66, 2.66, 2.67, 2.69, 2.69, 2.71, 2.71, 2.71, 2.71, 2.76]}, "next_atom_beyond_those_A": 3.8, "Voronoi_volume_A3": 13.8, "from_the_nearest_Ir_site_A": 0.06, "Bader_charge_e": 1.4, "moment_muB": 0.0}, "emptiest_Ir_site_before_it_was_emptied": {"neighbours_A": {"Ir": [2.72, 2.72, 2.72, 2.72, 2.72, 2.72, 2.72, 2.72, 2.72, 2.72, 2.72, 2.72]}, "next_atom_beyond_those_A": 3.84, "Voronoi_volume_A3": 14.2}, "nearest_atom_to_that_site_now_A": 2.68, "V_to_that_A": 5.38, "over_the_lowest_form_eV": {"r²SCAN": 0.0}}, {"form": "B", "V": {"neighbours_A": {"Ir": [2.65, 2.65, 2.65, 2.65, 2.67, 2.67, 2.71, 2.71, 2.71, 2.71, 2.71]}, "next_atom_beyond_those_A": 3.77, "Voronoi_volume_A3": 14.7, "from_the_nearest_Ir_site_A": 0.04, "Bader_charge_e": 1.39, "moment_muB": 0.0}, "emptiest_Ir_site_before_it_was_emptied": {"neighbours_A": {"Ir": [2.72, 2.72, 2.72, 2.72, 2.72, 2.72, 2.72, 2.72, 2.72, 2.72, 2.72, 2.72]}, "next_atom_beyond_those_A": 3.84, "Voronoi_volume_A3": 14.2}, "nearest_atom_to_that_site_now_A": 2.66, "V_to_that_A": 2.67, "over_the_lowest_form_eV": {"r²SCAN": 0.31}}], "lowest_form_over_the_lowest_state_of_V_here_eV": {"r²SCAN": 1.62, "PBEsol": 1.86, "RPBE": 1.53}, "main_hops": [{"hop": 1, "between_forms": ["B", "B"], "atoms_that_move_A": [["V", 2.63]], "V_at_the_top": {"neighbours_A": {"Ir": [2.42, 2.42, 2.42, 2.42]}, "next_atom_beyond_those_A": 2.95, "Voronoi_volume_A3": 17.3, "Bader_charge_e": 1.37, "moment_muB": 1.08}, "top_over_its_two_ends_eV": {"r²SCAN": [1.92, 1.92]}, "top_over_the_lowest_form_eV": {"r²SCAN": 2.23}}, {"hop": 2, "between_forms": ["B", "B"], "atoms_that_move_A": [["Ir", 2.61]], "Ir_at_the_top": {"neighbours_A": {"V": [2.33], "Ir": [2.49, 2.5, 2.62, 2.75, 2.75]}, "next_atom_beyond_those_A": 3.11, "Voronoi_volume_A3": 17.6, "Bader_charge_e": -0.11, "moment_muB": -0.0}, "top_over_its_two_ends_eV": {"r²SCAN": [2.42, 2.42]}, "top_over_the_lowest_form_eV": {"r²SCAN": 2.74}}], "lowest_route_in_any_direction": {"hops_in_a_repeat": 4, "repeat_A": 2.72, "highest_hop": 2, "migration_barrier_eV": {"r²SCAN": 2.74, "PBEsol": 2.86, "RPBE": 2.57}}}, {"defect": "V as an interstitial, or on a site beside an interstitial Ir atom", "not_calculated": "The learned potential put this defect's forms, and any routes that it found, over 1 eV above another's."}], "at_the_boundary": [{"defect": "V on a site", "searched": {"PET-MAD": {"starts": 23, "forms": 7}, "r²SCAN": {"forms": 2}}, "forms": [{"form": "A", "V": {"height_A": 3.44, "neighbours_A": {"Ir": [2.57, 2.57, 2.64, 2.66, 2.68, 2.68, 2.71, 2.71, 2.75, 2.76, 2.76, 2.78]}, "next_atom_beyond_those_A": 3.81, "Voronoi_volume_A3": 13.7, "from_the_nearest_Ir_site_A": 0.1, "Bader_charge_e": 1.41, "moment_muB": 0.0}, "over_the_lowest_form_eV": {"r²SCAN": 0.0}}], "lowest_form_over_the_lowest_state_of_V_here_eV": {"r²SCAN": 0.0, "PBEsol": 0.0, "RPBE": 0.0}}, {"defect": "V in place of Ir, with one Ir vacancy", "searched": {"PET-MAD": {"starts": 169, "forms": 220, "paths": 944}, "r²SCAN": {"forms": 20, "paths": 16, "further_tops_looked_at": 12}}, "forms": [{"form": "A", "V": {"height_A": 3.43, "neighbours_A": {"Ir": [2.56, 2.56, 2.63, 2.63, 2.69, 2.69, 2.7, 2.71, 2.77, 2.78, 2.78, 2.78]}, "next_atom_beyond_those_A": 3.84, "Voronoi_volume_A3": 13.7, "from_the_nearest_Ir_site_A": 0.11, "Bader_charge_e": 1.42, "moment_muB": 0.0}, "emptiest_Ir_site_before_it_was_emptied": {"height_A": 1.09, "neighbours_A": {"Ir": [2.72, 2.72, 2.72, 2.74, 2.74, 2.74, 2.77, 2.77, 2.78, 2.78]}, "next_atom_beyond_those_A": 3.46, "Voronoi_volume_A3": 16.6}, "nearest_atom_to_that_site_now_A": 2.69, "V_to_that_A": 5.39, "over_the_lowest_form_eV": {"r²SCAN": 0.0}}, {"form": "B", "V": {"height_A": 2.23, "neighbours_A": {"Ir": [2.53, 2.55, 2.63, 2.64, 2.66, 2.66, 2.71, 2.75, 2.76, 2.78]}, "next_atom_beyond_those_A": 3.28, "Voronoi_volume_A3": 15.2, "from_the_nearest_Ir_site_A": 0.09, "Bader_charge_e": 1.39, "moment_muB": 0.0}, "emptiest_Ir_site_before_it_was_emptied": {"height_A": 1.81, "neighbours_A": {"Ir": [2.5, 2.64, 2.65, 2.65, 2.67, 2.68, 2.71, 2.71, 2.74, 2.74]}, "next_atom_beyond_those_A": 3.69, "Voronoi_volume_A3": 14.9}, "nearest_atom_to_that_site_now_A": 2.28, "V_to_that_A": 2.73, "over_the_lowest_form_eV": {"r²SCAN": 0.54}}, {"form": "C", "V": {"height_A": 1.77, "neighbours_A": {"Ir": [2.42, 2.57, 2.61, 2.62, 2.66, 2.67, 2.69, 2.7, 2.7, 2.71]}, "next_atom_beyond_those_A": 3.64, "Voronoi_volume_A3": 14.4, "from_the_nearest_Ir_site_A": 0.04, "Bader_charge_e": 1.38, "moment_muB": 0.0}, "emptiest_Ir_site_before_it_was_emptied": {"height_A": 1.09, "neighbours_A": {"Ir": [2.72, 2.72, 2.72, 2.74, 2.74, 2.74, 2.77, 2.77, 2.78, 2.78]}, "next_atom_beyond_those_A": 3.46, "Voronoi_volume_A3": 16.6}, "nearest_atom_to_that_site_now_A": 2.68, "V_to_that_A": 3.66, "over_the_lowest_form_eV": {"r²SCAN": 0.64}}, {"form": "D", "V": {"height_A": 1.81, "neighbours_A": {"Ir": [2.44, 2.55, 2.57, 2.59, 2.61, 2.67, 2.67, 2.7, 2.72]}, "next_atom_beyond_those_A": 3.66, "Voronoi_volume_A3": 15.4, "from_the_nearest_Ir_site_A": 0.0, "Bader_charge_e": 1.38, "moment_muB": 0.0}, "emptiest_Ir_site_before_it_was_emptied": {"height_A": 2.32, "neighbours_A": {"Ir": [2.63, 2.63, 2.7, 2.7, 2.71, 2.71, 2.72, 2.72, 2.72, 2.75, 2.75]}, "next_atom_beyond_those_A": 3.46, "Voronoi_volume_A3": 14.8}, "nearest_atom_to_that_site_now_A": 2.48, "V_to_that_A": 2.71, "over_the_lowest_form_eV": {"r²SCAN": 0.89}}, {"form": "E", "V": {"height_A": 0.57, "neighbours_A": {"Ir": [2.38, 2.57, 2.58, 2.6, 2.67, 2.68, 2.69, 2.81]}, "next_atom_beyond_those_A": 3.11, "Voronoi_volume_A3": 16.5, "from_the_nearest_Ir_site_A": 0.12, "Bader_charge_e": 1.35, "moment_muB": 0.0}, "emptiest_Ir_site_before_it_was_emptied": {"height_A": 1.09, "neighbours_A": {"Ir": [2.72, 2.72, 2.72, 2.74, 2.74, 2.74, 2.77, 2.77, 2.78, 2.78]}, "next_atom_beyond_those_A": 3.46, "Voronoi_volume_A3": 16.6}, "nearest_atom_to_that_site_now_A": 2.66, "V_to_that_A": 2.82, "over_the_lowest_form_eV": {"r²SCAN": 0.92}}, {"form": "F", "V": {"height_A": 1.62, "neighbours_A": {"Ir": [2.51, 2.51, 2.64, 2.68, 2.68, 2.72, 2.72, 2.72, 2.73, 2.73, 2.74]}, "next_atom_beyond_those_A": 3.85, "Voronoi_volume_A3": 14.2, "from_the_nearest_Ir_site_A": 0.2, "Bader_charge_e": 1.4, "moment_muB": 0.0}, "emptiest_Ir_site_before_it_was_emptied": {"height_A": 0.59, "neighbours_A": {"Ir": [2.5, 2.63, 2.63, 2.64, 2.66, 2.77, 2.77, 2.78, 2.78]}, "next_atom_beyond_those_A": 3.26, "Voronoi_volume_A3": 15.4}, "nearest_atom_to_that_site_now_A": 1.93, "V_to_that_A": 2.33, "host_atoms_well_off_their_sites": 2, "over_the_lowest_form_eV": {"r²SCAN": 1.15}}, {"form": "G", "V": {"height_A": 1.04, "neighbours_A": {"Ir": [2.66, 2.66, 2.67, 2.7, 2.72, 2.72, 2.74, 2.79, 2.79]}, "next_atom_beyond_those_A": 3.35, "Voronoi_volume_A3": 17.5, "from_the_nearest_Ir_site_A": 0.09, "Bader_charge_e": 1.36, "moment_muB": 0.65}, "emptiest_Ir_site_before_it_was_emptied": {"height_A": 0.59, "neighbours_A": {"Ir": [2.5, 2.63, 2.63, 2.64, 2.66, 2.77, 2.77, 2.78, 2.78]}, "next_atom_beyond_those_A": 3.26, "Voronoi_volume_A3": 15.4}, "nearest_atom_to_that_site_now_A": 2.36, "V_to_that_A": 2.78, "over_the_lowest_form_eV": {"r²SCAN": 1.25}}, {"form": "H", "V": {"height_A": 0.61, "neighbours_A": {"Ir": [2.37, 2.54, 2.54, 2.55, 2.65, 2.65, 2.65, 2.65, 2.7, 2.97]}, "next_atom_beyond_those_A": 3.73, "Voronoi_volume_A3": 14.0, "from_the_nearest_Ir_site_A": 0.24, "Bader_charge_e": 1.35, "moment_muB": 0.0}, "emptiest_Ir_site_before_it_was_emptied": {"height_A": 0.59, "neighbours_A": {"Ir": [2.5, 2.63, 2.63, 2.64, 2.66, 2.77, 2.77, 2.78, 2.78]}, "next_atom_beyond_those_A": 3.26, "Voronoi_volume_A3": 15.4}, "nearest_atom_to_that_site_now_A": 2.04, "V_to_that_A": 3.49, "host_atoms_well_off_their_sites": 2, "over_the_lowest_form_eV": {"r²SCAN": 1.42}}], "lowest_form_over_the_lowest_state_of_V_here_eV": {"r²SCAN": 1.41, "PBEsol": 1.67, "RPBE": 1.28}, "main_hops": [{"hop": 1, "between_forms": ["B", "D"], "atoms_that_move_A": [["V", 2.73]], "V_at_the_top": {"height_A": 1.56, "neighbours_A": {"Ir": [2.36, 2.49, 2.5, 2.57, 2.74, 2.79, 2.92]}, "next_atom_beyond_those_A": 3.15, "Voronoi_volume_A3": 17.2, "Bader_charge_e": 1.37, "moment_muB": 0.0}, "top_over_its_two_ends_eV": {"r²SCAN": [0.92, 0.58]}, "top_over_the_lowest_form_eV": {"r²SCAN": 1.47}}, {"hop": 2, "between_forms": ["one that isn't listed", "C"], "atoms_that_move_A": [["Ir", 2.05]], "Ir_at_the_top": {"height_A": 0.55, "neighbours_A": {"Ir": [2.47, 2.53, 2.58, 2.7, 2.71, 2.9, 3.05]}, "next_atom_beyond_those_A": 3.32, "Voronoi_volume_A3": 19.0, "Bader_charge_e": 0.02, "moment_muB": 0.0}, "top_over_the_lowest_form_eV": {"r²SCAN": 1.77}}, {"hop": 3, "between_forms": ["F", "C"], "atoms_that_move_A": [["Ir", 1.89], ["Ir", 1.1]], "Ir_at_the_top": {"height_A": 0.47, "neighbours_A": {"V": [2.36], "Ir": [2.61, 2.62, 2.66, 2.68, 2.81]}, "next_atom_beyond_those_A": 3.15, "Voronoi_volume_A3": 18.9, "Bader_charge_e": -0.19, "moment_muB": -0.0}, "top_over_its_two_ends_eV": {"r²SCAN": [0.7, 1.21]}, "top_over_the_lowest_form_eV": {"r²SCAN": 1.85}}, {"hop": 4, "between_forms": ["G", "E"], "atoms_that_move_A": [["V", 2.82]], "V_at_the_top": {"height_A": 0.09, "neighbours_A": {"Ir": [2.33, 2.53, 2.56, 2.66, 2.87, 2.93]}, "next_atom_beyond_those_A": 3.22, "Voronoi_volume_A3": 19.2, "Bader_charge_e": 1.34, "moment_muB": 1.22}, "top_over_its_two_ends_eV": {"r²SCAN": [0.64, 0.96]}, "top_over_the_lowest_form_eV": {"r²SCAN": 1.88}}, {"hop": 5, "between_forms": ["H", "E"], "atoms_that_move_A": [["Ir", 2.06], ["Ir", 0.87]], "Ir_at_the_top": {"height_A": 0.55, "neighbours_A": {"Ir": [2.45, 2.55, 2.59, 2.73, 2.76], "V": [2.67]}, "next_atom_beyond_those_A": 3.19, "Voronoi_volume_A3": 18.9, "Bader_charge_e": -0.13, "moment_muB": -0.0}, "top_over_its_two_ends_eV": {"r²SCAN": [0.75, 1.25]}, "top_over_the_lowest_form_eV": {"r²SCAN": 2.18}}], "lowest_route_along_[001]": {"hops_in_a_repeat": 18, "repeat_A": {"[001]": 3.85, "[1-30]": 0.0}, "highest_hop": 3, "migration_barrier_eV": {"r²SCAN": 1.85, "PBEsol": 1.8, "RPBE": 1.7}}, "lowest_route_along_[1-30]": {"hops_in_a_repeat": 22, "repeat_A": {"[001]": 0.0, "[1-30]": 6.08}, "highest_hop": 5, "migration_barrier_eV": {"r²SCAN": 2.18, "PBEsol": 2.11, "RPBE": 1.99}}}, {"defect": "V as an interstitial, or on a site beside an interstitial Ir atom", "searched": {"PET-MAD": {"starts": 138, "forms": 103, "paths": 1367}, "r²SCAN": {"forms": 14, "paths": 7, "further_tops_looked_at": 15}}, "forms": [{"form": "A", "V": {"height_A": 0.75, "neighbours_A": {"Ir": [2.38, 2.38, 2.38, 2.45, 2.54, 2.55, 2.56, 2.81]}, "next_atom_beyond_those_A": 3.1, "Voronoi_volume_A3": 13.2, "from_the_nearest_Ir_site_A": 1.73, "Bader_charge_e": 1.34, "moment_muB": 0.0}, "host_atoms_well_off_their_sites": 1, "over_the_lowest_form_eV": {"r²SCAN": 0.0}}, {"form": "B", "V": {"height_A": 1.74, "neighbours_A": {"Ir": [2.51, 2.52, 2.64, 2.64, 2.65, 2.65, 2.67, 2.69, 2.69, 2.74, 2.82, 2.82]}, "next_atom_beyond_those_A": 3.81, "Voronoi_volume_A3": 13.4, "from_the_nearest_Ir_site_A": 0.08, "Bader_charge_e": 1.39, "moment_muB": 0.0}, "Ir_atom_farthest_off_a_site": {"height_A": 1.2, "neighbours_A": {"Ir": [2.49, 2.55, 2.56, 2.57, 2.62, 2.67, 2.81, 2.84, 2.9, 3.17]}, "next_atom_beyond_those_A": 3.52, "Voronoi_volume_A3": 15.3, "from_the_nearest_Ir_site_A": 1.48}, "V_to_that_A": 4.26, "host_atoms_well_off_their_sites": 4, "over_the_lowest_form_eV": {"r²SCAN": 0.06}}, {"form": "C", "V": {"height_A": 0.16, "neighbours_A": {"Ir": [2.38, 2.45, 2.48, 2.66, 2.77, 2.77, 2.79, 2.8, 2.86, 2.89]}, "next_atom_beyond_those_A": 3.2, "Voronoi_volume_A3": 14.7, "from_the_nearest_Ir_site_A": 1.18, "Bader_charge_e": 1.38, "moment_muB": 0.0}, "Ir_atom_farthest_off_a_site": {"height_A": 1.15, "neighbours_A": {"V": [2.38], "Ir": [2.48, 2.56, 2.62, 2.66, 2.68, 2.79, 2.84, 3.02, 3.02]}, "next_atom_beyond_those_A": 3.55, "Voronoi_volume_A3": 15.0, "from_the_nearest_Ir_site_A": 1.47}, "V_to_that_A": 2.38, "host_atoms_well_off_their_sites": 3, "over_the_lowest_form_eV": {"r²SCAN": 0.38}}, {"form": "D", "V": {"height_A": 1.26, "neighbours_A": {"Ir": [2.45, 2.46, 2.48, 2.52, 2.6, 2.6, 2.82, 2.84, 2.89, 3.16]}, "next_atom_beyond_those_A": 3.53, "Voronoi_volume_A3": 14.6, "from_the_nearest_Ir_site_A": 1.51, "Bader_charge_e": 1.36, "moment_muB": 0.0}, "host_atoms_well_off_their_sites": 3, "over_the_lowest_form_eV": {"r²SCAN": 0.46}}, {"form": "E", "V": {"height_A": 1.83, "neighbours_A": {"Ir": [2.49, 2.57, 2.61, 2.64, 2.65, 2.66, 2.66, 2.67, 2.68, 2.75, 2.82]}, "next_atom_beyond_those_A": 3.72, "Voronoi_volume_A3": 13.9, "from_the_nearest_Ir_site_A": 0.07, "Bader_charge_e": 1.38, "moment_muB": 0.0}, "Ir_atom_farthest_off_a_site": {"height_A": 0.23, "neighbours_A": {"Ir": [2.38, 2.52, 2.55, 2.57, 2.58, 2.58, 2.77, 2.78, 3.0], "V": [2.57]}, "next_atom_beyond_those_A": 3.47, "Voronoi_volume_A3": 13.8, "from_the_nearest_Ir_site_A": 1.55}, "V_to_that_A": 2.57, "host_atoms_well_off_their_sites": 2, "over_the_lowest_form_eV": {"r²SCAN": 0.59}}, {"form": "F", "V": {"height_A": 1.14, "neighbours_A": {"Ir": [2.52, 2.65, 2.66, 2.68, 2.68, 2.69, 2.7, 2.7, 2.74, 2.78]}, "next_atom_beyond_those_A": 3.55, "Voronoi_volume_A3": 15.4, "from_the_nearest_Ir_site_A": 0.09, "Bader_charge_e": 1.37, "moment_muB": 0.0}, "Ir_atom_farthest_off_a_site": {"height_A": 0.25, "neighbours_A": {"Ir": [2.42, 2.53, 2.54, 2.57, 2.59, 2.63, 2.67, 2.84, 2.85, 2.87]}, "next_atom_beyond_those_A": 3.45, "Voronoi_volume_A3": 14.2, "from_the_nearest_Ir_site_A": 1.66}, "V_to_that_A": 4.25, "host_atoms_well_off_their_sites": 3, "over_the_lowest_form_eV": {"r²SCAN": 0.92}}, {"form": "G", "V": {"height_A": 1.14, "neighbours_A": {"Ir": [2.64, 2.67, 2.67, 2.68, 2.69, 2.69, 2.7, 2.75, 2.76, 2.9]}, "next_atom_beyond_those_A": 3.48, "Voronoi_volume_A3": 16.0, "from_the_nearest_Ir_site_A": 0.11, "Bader_charge_e": 1.38, "moment_muB": -0.0}, "Ir_atom_farthest_off_a_site": {"height_A": 0.22, "neighbours_A": {"Ir": [2.37, 2.54, 2.55, 2.57, 2.59, 2.6, 2.6, 2.79, 2.81, 3.02]}, "next_atom_beyond_those_A": 3.52, "Voronoi_volume_A3": 14.0, "from_the_nearest_Ir_site_A": 1.54}, "V_to_that_A": 4.56, "host_atoms_well_off_their_sites": 2, "over_the_lowest_form_eV": {"r²SCAN": 0.94}}, {"form": "H", "V": {"height_A": 1.13, "neighbours_A": {"Ir": [2.66, 2.66, 2.67, 2.68, 2.7, 2.71, 2.72, 2.73, 2.74, 2.77, 2.94]}, "next_atom_beyond_those_A": 3.62, "Voronoi_volume_A3": 15.1, "from_the_nearest_Ir_site_A": 0.06, "Bader_charge_e": 1.36, "moment_muB": 0.0}, "Ir_atom_farthest_off_a_site": {"height_A": 1.24, "neighbours_A": {"Ir": [2.48, 2.52, 2.54, 2.57, 2.64, 2.67, 2.79, 2.86, 2.88, 3.2]}, "next_atom_beyond_those_A": 3.57, "Voronoi_volume_A3": 15.2, "from_the_nearest_Ir_site_A": 1.48}, "V_to_that_A": 4.34, "host_atoms_well_off_their_sites": 4, "over_the_lowest_form_eV": {"r²SCAN": 0.95}}], "lowest_form_over_the_lowest_state_of_V_here_eV": {"r²SCAN": 1.51, "PBEsol": 1.59, "RPBE": 1.44}, "main_hops": [{"hop": 1, "between_forms": ["E", "D"], "atoms_that_move_A": [["V", 1.47], ["Ir", 1.44], ["Ir", 1.28], ["Ir", 1.22], ["Ir", 1.13]], "V_at_the_top": {"height_A": 1.86, "neighbours_A": {"Ir": [2.48, 2.55, 2.57, 2.59, 2.64, 2.64, 2.65, 2.67, 2.69, 2.76]}, "next_atom_beyond_those_A": 3.25, "Voronoi_volume_A3": 14.0, "Bader_charge_e": 1.37, "moment_muB": 0.0}, "top_over_its_two_ends_eV": {"r²SCAN": [0.28, 0.41]}, "top_over_the_lowest_form_eV": {"r²SCAN": 0.87}}, {"hop": 2, "between_forms": ["C", "F"], "atoms_that_move_A": [["Ir", 1.36], ["Ir", 1.28], ["V", 1.26], ["Ir", 0.86]], "V_at_the_top": {"height_A": 1.12, "neighbours_A": {"Ir": [2.51, 2.63, 2.66, 2.66, 2.68, 2.7, 2.72, 2.72, 2.72, 2.78]}, "next_atom_beyond_those_A": 3.52, "Voronoi_volume_A3": 15.3, "Bader_charge_e": 1.37, "moment_muB": 0.0}, "top_over_its_two_ends_eV": {"r²SCAN": [0.77, 0.24]}, "top_over_the_lowest_form_eV": {"r²SCAN": 1.15}}, {"hop": 3, "between_forms": ["G", "H"], "atoms_that_move_A": [["Ir", 1.33], ["Ir", 1.22]], "Ir_at_the_top": {"height_A": 0.47, "neighbours_A": {"Ir": [2.58, 2.62, 2.68, 2.7, 2.72, 2.83, 2.97, 3.04, 3.05, 3.1, 3.14, 3.15, 3.17]}, "next_atom_beyond_those_A": 3.56, "Voronoi_volume_A3": 16.5, "Bader_charge_e": 0.05, "moment_muB": -0.0}, "top_over_its_two_ends_eV": {"r²SCAN": [0.38, 0.38]}, "top_over_the_lowest_form_eV": {"r²SCAN": 1.32}}], "lowest_route_along_[001]": {"hops_in_a_repeat": 6, "repeat_A": {"[001]": 3.85, "[1-30]": 0.0}, "highest_hop": 1, "migration_barrier_eV": {"r²SCAN": 0.87, "PBEsol": 0.8, "RPBE": 0.72}}, "lowest_route_along_[1-30]": {"hops_in_a_repeat": 14, "repeat_A": {"[001]": 0.0, "[1-30]": 6.08}, "highest_hop": 3, "migration_barrier_eV": {"r²SCAN": 1.32, "PBEsol": 1.24, "RPBE": 1.1}}}], "result": {"in the perfect crystal": {"carried_in_r²SCAN_by": "V in place of Ir, with one Ir vacancy", "activation_energy_eV": {"r²SCAN": 4.35, "PBEsol": 4.72, "RPBE": 4.1}}, "along [001]": {"carried_in_r²SCAN_by": "V as an interstitial, or on a site beside an interstitial Ir atom", "activation_energy_eV": {"r²SCAN": 2.38, "PBEsol": 2.38, "RPBE": 2.16}}, "along [1-30]": {"carried_in_r²SCAN_by": "V as an interstitial, or on a site beside an interstitial Ir atom", "activation_energy_eV": {"r²SCAN": 2.83, "PBEsol": 2.83, "RPBE": 2.54}}, "segregation_energy_eV_negative_if_bound": {"r²SCAN": -0.22, "PBEsol": -0.21, "RPBE": -0.2}, "easiest_top_over_the_lowest_state_in_the_perfect_crystal_eV": {"r²SCAN": 2.16, "PBEsol": 2.18, "RPBE": 1.96}, "easiest_direction_less_the_perfect_crystal_eV": {"r²SCAN": -1.97, "PBEsol": -2.34, "RPBE": -1.95}, "agreement": "The methods agree on the sign. In r²SCAN, PBEsol and RPBE the activation energy is lower along the boundary. They span 0.39 eV, or 17% of the largest.", "with_the_segregation_energy_counted": {"about": "That difference plus the segregation energy is the change in the activation energy of the flux of V, while it's dilute and in equilibrium with the perfect crystal. A strongly bound one soon fills its sites, and then gains less.", "easiest_direction_less_the_perfect_crystal_eV": {"r²SCAN": -2.19, "PBEsol": -2.54, "RPBE": -2.14}, "agreement": "The methods agree on the sign. In r²SCAN, PBEsol and RPBE that flux has a lower activation energy along the boundary. They span 0.40 eV, or 16% of the largest."}, "log10_rates": {"about": "The common logarithm of (kT/h) exp(−E/kT), per second, with that activation energy as E. The prefactor is assumed, and entropies and correlation are left out, so it may be off by a few powers of ten.", "at_100_C": {"easiest direction": {"r²SCAN": -19.3, "PBEsol": -19.3, "RPBE": -16.3, "spread": 3.0}, "perfect crystal": {"r²SCAN": -45.9, "PBEsol": -50.9, "RPBE": -42.5, "spread": 8.4}}, "at_400_C": {"easiest direction": {"r²SCAN": -4.7, "PBEsol": -4.7, "RPBE": -3.0, "spread": 1.7}, "perfect crystal": {"r²SCAN": -19.4, "PBEsol": -22.2, "RPBE": -17.5, "spread": 4.7}}}}, "structures": {"of": "V as an interstitial, or on a site beside an interstitial Ir atom, at the boundary, relaxed in r²SCAN", "cell_A": [[7.69, 6.0794, 0.0], [-7.69, 6.0794, 0.0], [0.0, 0.0, 27.5599]], "boundary_at_z_A": 13.78, "symbols": "Ir Ir Ir Ir Ir Ir Ir Ir Ir Ir Ir Ir Ir Ir Ir Ir Ir Ir Ir Ir Ir Ir Ir Ir Ir Ir Ir Ir Ir Ir Ir Ir Ir Ir Ir Ir Ir Ir Ir Ir Ir Ir Ir Ir Ir Ir Ir Ir Ir Ir Ir Ir Ir Ir Ir Ir Ir Ir Ir Ir Ir Ir Ir Ir Ir Ir Ir Ir Ir Ir Ir Ir Ir Ir Ir Ir Ir Ir Ir Ir Ir Ir Ir Ir Ir Ir Ir Ir Ir Ir Ir Ir Ir Ir Ir Ir Ir Ir Ir Ir Ir Ir Ir Ir Ir Ir Ir Ir Ir Ir Ir Ir Ir Ir Ir Ir Ir Ir Ir Ir Ir Ir Ir Ir Ir Ir Ir Ir Ir Ir Ir Ir Ir Ir Ir Ir Ir Ir Ir Ir Ir Ir Ir Ir Ir Ir Ir Ir Ir Ir Ir Ir Ir Ir Ir Ir Ir Ir Ir Ir Ir Ir Ir Ir Ir Ir Ir Ir Ir Ir Ir Ir Ir Ir Ir Ir V", "lowest_form_A": [[-0.96, 8.61, 0.59], [-2.88, 6.67, 1.09], [-0.96, 10.94, 1.81], [-0.96, 7.9, 25.75], [-2.88, 9.71, 26.47], [-0.96, 11.64, 26.97], [2.88, 2.53, 0.59], [0.96, 0.59, 1.09], [2.88, 4.87, 1.81], [2.88, 1.83, 25.75], [0.96, 3.63, 26.47], [2.88, 5.57, 26.97], [2.88, 8.61, 0.59], [0.96, 6.67, 1.09], [2.88, 10.94, 1.81], [2.88, 7.9, 25.75], [0.96, 9.71, 26.47], [2.88, 11.64, 26.97], [6.73, 8.61, 0.59], [4.81, 6.67, 1.09], [6.73, 10.94, 1.81], [6.73, 7.9, 25.75], [4.81, 9.71, 26.47], [6.73, 11.64, 26.97], [-2.88, 9.1, 2.31], [-0.96, 7.3, 2.9], [-2.88, 11.52, 3.53], [-0.96, 9.71, 4.17], [-2.89, 7.9, 4.74], [-0.96, 12.15, 5.34], [-2.88, 10.33, 5.96], [-0.97, 8.49, 6.58], [-2.89, 6.69, 7.16], [-0.96, 10.92, 7.78], [-2.9, 9.11, 8.42], [-0.98, 7.28, 8.99], [-2.89, 11.54, 9.54], [-0.92, 9.7, 10.15], [-2.9, 7.88, 10.86], [-0.96, 6.09, 11.4], [-2.7, 10.31, 11.93], [-0.95, 8.48, 12.66], [-2.77, 6.44, 13.19], [-2.73, 9.65, 14.38], [-0.95, 11.57, 14.93], [-2.89, 7.3, 15.57], [-0.93, 9.13, 16.17], [-2.89, 10.95, 16.75], [-0.97, 6.71, 17.34], [-2.89, 8.53, 17.98], [-0.96, 10.34, 18.57], [-2.89, 6.09, 19.15], [-0.97, 7.9, 19.77], [-2.89, 9.74, 20.4], [-0.96, 11.54, 20.97], [-2.89, 7.3, 21.59], [-0.96, 9.12, 22.22], [-2.88, 10.95, 22.82], [-0.96, 6.68, 23.38], [-2.88, 8.49, 24.03], [-0.96, 10.34, 24.66], [-2.88, 12.14, 25.25], [0.96, 3.02, 2.31], [2.88, 1.22, 2.91], [0.96, 5.44, 3.53], [2.88, 3.63, 4.18], [0.96, 1.82, 4.74], [2.88, 6.06, 5.35], [0.96, 4.25, 5.96], [2.88, 2.4, 6.6], [0.96, 0.61, 7.16], [2.88, 4.85, 7.76], [0.98, 3.03, 8.42], [2.88, 1.21, 9.05], [0.96, 5.46, 9.54], [2.88, 3.64, 10.27], [0.97, 1.8, 10.86], [2.88, 0.01, 11.47], [0.78, 4.23, 11.92], [2.88, 1.81, 13.78], [0.84, 0.36, 13.19], [0.8, 3.57, 14.37], [2.88, 5.59, 14.92], [0.96, 1.23, 15.57], [2.88, 3.1, 16.12], [0.96, 4.87, 16.75], [2.88, 0.63, 17.34], [0.97, 2.45, 17.98], [2.88, 4.25, 18.57], [0.96, 0.01, 19.15], [2.88, 1.82, 19.77], [0.96, 3.66, 20.4], [2.88, 5.47, 20.99], [0.96, 1.22, 21.6], [2.88, 3.03, 22.21], [0.96, 4.87, 22.82], [2.88, 0.6, 23.38], [0.96, 2.41, 24.03], [2.88, 4.26, 24.65], [0.96, 6.06, 25.25], [0.96, 9.1, 2.31], [2.88, 7.29, 2.91], [0.96, 11.53, 3.53], [2.88, 9.71, 4.17], [0.96, 7.9, 4.74], [2.88, 12.15, 5.34], [0.96, 10.33, 5.95], [2.88, 8.49, 6.56], [0.94, 6.69, 7.15], [2.88, 10.93, 7.78], [0.98, 9.1, 8.37], [2.88, 7.28, 8.95], [0.98, 11.54, 9.58], [2.88, 9.71, 10.21], [0.97, 7.85, 10.82], [2.88, 6.12, 11.4], [0.95, 10.27, 11.93], [2.88, 8.51, 12.67], [0.95, 6.57, 13.18], [0.96, 9.61, 14.37], [2.88, 11.47, 14.89], [0.96, 7.29, 15.62], [2.88, 9.12, 16.13], [0.97, 10.93, 16.72], [2.88, 6.72, 17.4], [0.97, 8.52, 18.0], [2.88, 10.34, 18.56], [0.97, 6.08, 19.18], [2.88, 7.92, 19.81], [0.96, 9.74, 20.4], [2.88, 11.54, 20.97], [0.95, 7.3, 21.6], [2.88, 9.12, 22.22], [0.96, 10.95, 22.82], [2.88, 6.68, 23.39], [0.96, 8.49, 24.03], [2.88, 10.34, 24.65], [0.96, 12.14, 25.25], [4.81, 9.1, 2.31], [6.73, 7.3, 2.9], [4.8, 11.53, 3.53], [6.73, 9.71, 4.17], [4.81, 7.9, 4.74], [6.72, 12.14, 5.34], [4.8, 10.33, 5.95], [6.74, 8.49, 6.58], [4.82, 6.69, 7.15], [6.72, 10.92, 7.78], [4.78, 9.1, 8.37], [6.74, 7.28, 8.99], [4.79, 11.54, 9.58], [6.68, 9.7, 10.15], [4.79, 7.85, 10.82], [6.72, 6.09, 11.4], [4.8, 10.27, 11.93], [6.71, 8.48, 12.66], [4.81, 6.57, 13.18], [4.8, 9.61, 14.37], [6.71, 11.57, 14.94], [4.8, 7.29, 15.62], [6.69, 9.13, 16.17], [4.79, 10.93, 16.72], [6.73, 6.71, 17.34], [4.8, 8.52, 18.0], [6.72, 10.34, 18.57], [4.8, 6.08, 19.18], [6.73, 7.9, 19.77], [4.81, 9.74, 20.41], [6.72, 11.54, 20.97], [4.81, 7.3, 21.6], [6.73, 9.12, 22.22], [4.8, 10.95, 22.82], [6.73, 6.68, 23.39], [4.81, 8.49, 24.03], [6.73, 10.34, 24.66], [4.81, 12.14, 25.25], [2.88, 4.14, 13.03]], "top_of_the_easiest_route_A": [[-0.96, 8.61, 0.59], [-2.88, 6.67, 1.09], [-0.96, 10.94, 1.81], [-0.96, 7.9, 25.75], [-2.88, 9.71, 26.47], [-0.96, 11.64, 26.97], [2.88, 2.53, 0.59], [0.96, 0.59, 1.09], [2.88, 4.87, 1.81], [2.88, 1.83, 25.75], [0.96, 3.63, 26.47], [2.88, 5.57, 26.97], [2.88, 8.61, 0.59], [0.96, 6.67, 1.09], [2.88, 10.94, 1.81], [2.88, 7.9, 25.75], [0.96, 9.71, 26.47], [2.88, 11.64, 26.97], [6.73, 8.61, 0.59], [4.81, 6.67, 1.09], [6.73, 10.94, 1.81], [6.73, 7.9, 25.75], [4.81, 9.71, 26.47], [6.73, 11.64, 26.97], [-2.88, 9.11, 2.31], [-0.96, 7.31, 2.91], [-2.89, 11.55, 3.53], [-0.96, 9.74, 4.18], [-2.88, 7.93, 4.75], [-0.96, 12.19, 5.34], [-2.89, 10.38, 5.97], [-0.96, 8.53, 6.59], [-2.88, 6.74, 7.17], [-0.96, 11.0, 7.74], [-2.88, 9.18, 8.41], [-0.96, 7.34, 9.04], [-2.88, 11.61, 9.56], [-0.96, 9.81, 10.1], [-2.79, 8.0, 10.93], [-0.96, 6.15, 11.55], [-0.95, 9.48, 12.62], [-0.97, 7.57, 14.07], [-3.12, 6.5, 13.23], [-2.92, 9.59, 14.4], [-0.96, 11.49, 14.82], [-2.96, 7.22, 15.64], [-0.95, 9.07, 16.18], [-2.89, 10.86, 16.75], [-0.94, 6.64, 17.33], [-2.88, 8.45, 18.02], [-0.97, 10.26, 18.59], [-2.9, 6.01, 19.18], [-0.96, 7.84, 19.78], [-2.9, 9.69, 20.4], [-0.97, 11.5, 21.0], [-2.89, 7.26, 21.6], [-0.96, 9.07, 22.2], [-2.89, 10.91, 22.82], [-0.96, 6.65, 23.38], [-2.89, 8.47, 24.02], [-0.96, 10.32, 24.65], [-2.88, 12.13, 25.25], [0.96, 3.03, 2.31], [2.88, 1.24, 2.91], [0.96, 5.47, 3.53], [2.88, 3.66, 4.18], [0.96, 1.85, 4.74], [2.88, 6.11, 5.35], [0.96, 4.29, 5.97], [2.9, 2.46, 6.59], [0.98, 0.67, 7.16], [2.87, 4.91, 7.8], [0.95, 3.1, 8.4], [2.9, 1.28, 8.99], [0.94, 5.55, 9.62], [2.85, 3.72, 10.21], [0.95, 1.86, 10.82], [2.89, 0.13, 11.37], [0.97, 4.28, 12.01], [2.9, 2.48, 12.64], [0.99, 0.61, 13.2], [1.08, 3.34, 14.38], [2.87, 5.39, 14.93], [0.96, 1.08, 15.65], [2.89, 2.96, 16.18], [0.9, 4.81, 16.63], [2.87, 0.53, 17.38], [0.94, 2.36, 17.99], [2.86, 4.2, 18.56], [0.93, -0.06, 19.18], [2.88, 1.76, 19.78], [0.96, 3.61, 20.39], [2.88, 5.41, 20.97], [0.96, 1.18, 21.6], [2.88, 3.0, 22.22], [0.96, 4.83, 22.81], [2.88, 0.57, 23.39], [0.96, 2.39, 24.03], [2.88, 4.25, 24.66], [0.96, 6.05, 25.25], [0.96, 9.11, 2.31], [2.88, 7.32, 2.91], [0.96, 11.55, 3.53], [2.88, 9.74, 4.18], [0.96, 7.93, 4.75], [2.89, 12.18, 5.35], [0.97, 10.38, 5.97], [2.88, 8.54, 6.59], [0.96, 6.74, 7.17], [2.9, 10.99, 7.79], [0.96, 9.18, 8.4], [2.87, 7.36, 9.0], [0.96, 11.61, 9.56], [2.92, 9.79, 10.21], [0.88, 8.01, 10.92], [2.88, 6.21, 11.38], [1.21, 10.48, 12.0], [2.89, 8.56, 12.64], [1.19, 6.57, 13.24], [1.01, 9.57, 14.41], [2.87, 11.46, 14.95], [4.57, 4.39, 11.99], [2.86, 9.02, 16.15], [0.94, 10.84, 16.75], [2.86, 6.62, 17.33], [0.95, 8.42, 17.98], [2.9, 10.26, 18.55], [0.96, 6.02, 19.15], [2.89, 7.84, 19.77], [0.97, 9.7, 20.4], [2.88, 11.49, 20.98], [0.96, 7.25, 21.59], [2.88, 9.08, 22.22], [0.96, 10.92, 22.8], [2.88, 6.65, 23.39], [0.96, 8.47, 24.02], [2.89, 10.33, 24.66], [0.96, 12.12, 25.25], [4.81, 9.11, 2.31], [6.73, 7.31, 2.9], [4.8, 11.55, 3.53], [6.73, 9.74, 4.18], [4.81, 7.93, 4.74], [6.73, 12.18, 5.36], [4.81, 10.37, 5.97], [6.73, 8.53, 6.58], [4.79, 6.75, 7.16], [6.73, 10.98, 7.8], [4.82, 9.17, 8.4], [6.73, 7.35, 9.0], [4.84, 11.63, 9.61], [6.74, 9.79, 10.24], [4.82, 7.94, 10.82], [6.73, 6.15, 11.45], [4.8, 10.35, 11.98], [6.73, 8.56, 12.68], [4.79, 6.67, 13.19], [4.71, 9.46, 14.38], [6.78, 11.05, 14.25], [4.78, 7.18, 15.64], [6.72, 9.04, 16.1], [4.87, 10.88, 16.66], [6.72, 6.61, 17.34], [4.81, 8.45, 17.97], [6.72, 10.28, 18.52], [4.82, 6.02, 19.19], [6.72, 7.85, 19.79], [4.8, 9.68, 20.39], [6.73, 11.48, 20.96], [4.8, 7.26, 21.6], [6.73, 9.08, 22.21], [4.8, 10.91, 22.81], [6.72, 6.65, 23.39], [4.8, 8.47, 24.03], [6.73, 10.33, 24.65], [4.81, 12.13, 25.25], [1.01, 7.2, 15.64]]}, "run_times": ["search for forms and paths on the learned potential PET-MAD, 22 runs (107 to 177 atoms): 2 to 3,403 s each on 8 vCPUs (AMD EPYC, Intel Xeon).", "search for forms and paths on the learned potential PET-MAD, 2 runs (175 to 177 atoms): 9,161 to 10,872 s each on 16 vCPUs (AMD EPYC, Intel Xeon).", "force constants on the learned potential PET-MAD, from which DFT's optimiser starts, 43 runs (175 to 177 atoms): 52 to 170 s each on 8 vCPUs (AMD EPYC, Intel Xeon).", "r²SCAN relaxations of forms, paths and saddles in the DFT code, 50 runs (175 to 177 atoms): 41 to 419 s each on one H100.", "r²SCAN single point, with a search for lower electronic states, in the DFT code, 30 runs (107 to 177 atoms): 31 to 82 s each on one H100.", "PBEsol stresses of the perfect crystal, for its lattice, in the DFT code (1 atoms): 5 s on 16 vCPUs (AMD EPYC).", "PBEsol single point, with a search for lower electronic states, in the DFT code, 12 runs (107 to 177 atoms): 20 to 35 s each on one H100.", "RPBE stresses of the perfect crystal, for its lattice, in the DFT code (1 atoms): 5 s on 16 vCPUs (AMD EPYC).", "RPBE single point, with a search for lower electronic states, in the DFT code, 12 runs (107 to 177 atoms): 21 to 43 s each on one H100.", "r²SCAN single point, with a search for lower electronic states, in the DFT code, 2 runs (108 to 176 atoms): 49 to 62 s each on one H200.", "r²SCAN relaxations of forms, paths and saddles in the DFT code, 6 runs (107 to 108 atoms): 534 to 1,975 s each on 16 vCPUs (AMD EPYC 9755, Intel Xeon 6975P-C).", "PBEsol single point, with a search for lower electronic states, in the DFT code (108 atoms): 206 s on 8 vCPUs (AMD EPYC).", "RPBE single point, with a search for lower electronic states, in the DFT code (108 atoms): 249 s on 8 vCPUs (AMD EPYC)."]}